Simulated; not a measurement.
{"formula": "LaMg2AuSn", "space_group": "I4mm", "property": "Mössbauer parameters", "of": {"nucleus": "119Sn"}, "method": {"name": "r²SCAN", "program": "dft", "known_error": "In our tests its isomer shifts missed 27 measured ones by 0.12 mm/s on average, and its splittings were typically a quarter off, and too large for tin(II)."}, "notes": ["The parameters are for atoms at rest. Velocities are for the γ ray of 23.87 keV. The splitting has the sign of eQVzz, for the excited level's tabulated quadrupole moment Q of −132 mb (Stone, IAEA, INDC(NDS)-0833, 2021).", "The isomer shift is against CaSnO₃ or SnO₂, from the density at the nucleus by a straight line that is fitted to the measured shifts of 27 sites. How well it ranks similar crystals hasn't been tested.", "Spin–orbit coupling is left out, which can move the gradients at and beside Au and Sn. In our tests it moved some heavy elements' by next to nothing, and Bi's in Bi₂Se₃ by over half."], "structure": {"cell": {"a": 4.488, "c": 12.33}, "sites": [["La", "2a", 0, 0, 0], ["Mg", "4b", 0, 0.5, 0.2502], ["Au", "2a", 0, 0, 0.373], ["Sn", "2a", 0, 0, 0.5947]], "relaxed_in": "r²SCAN", "starting_structure": "a calculated one from the Open Quantum Materials Database"}, "values": {"sites": {"Sn": {"isomer_shift_mm_per_s": 1.82, "quadrupole_splitting_mm_per_s": -0.76, "Vzz_1e21_V_per_m2": 9.17, "asymmetry": 0, "Vzz_axis": "along c (towards a neighbouring Au)"}}}, "ground_state": {"method": "r²SCAN", "program": "dft", "energy_above_hull_meV_per_atom": 0, "magnetic_order": "none"}, "notes_on_the_results": {"notes": ["By Löwdin's projections, Sn's valence shell holds 1.55 s and 3.81 p electrons, of which the p orbital along the axis of Vzz holds 1.24 electrons, and the two across it 1.29 each on average. These counts move charge from anions to cations, so they compare only between sites with like neighbours, and to about 0.03 electron. In our tests an imbalance of under 0.2 electron followed the gradient poorly. In a few test crystals an s electron was worth about +3.6 mm/s of shift, and a p electron −0.4."]}, "run_times": {"this_property": ["r²SCAN single point with electric field gradients, 2 runs (5 atoms): 31 s (1,600 k-points) and 37 s (3,200 k-points) on 4 vCPUs (AMD EPYC).", "r²SCAN single point (5 atoms, 800 k-points): 20 s on 4 vCPUs (AMD EPYC).", "Together these used 5.9 vCPU-minutes."]}}